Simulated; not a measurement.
{"formula": "Ca3Te2S", "space_group": "P-3m1", "property": "phonon spectrum", "method": {"name": "harmonic phonons by finite displacements in r²SCAN+rVV10", "program": "The DFT code for the forces and phonopy 4.13 for the interpolation, with our own scripts for the force constants and sums", "known_error": "In our tests of r²SCAN on insulators without moments, the highest optical frequency at Γ, without any longitudinal shift, was typically 1.3% from the measured one (91 crystals) and the entropy at 298 K 1.2% (62), with nine in ten within about 6 and 4%, but one soft polar mode was 30% too low."}, "notes": ["The force constants are from frozen waves at 4 distinct wavevectors, on a superlattice that is at least 8 Å across.", "The LO–TO splitting is from Born charges and ε∞ found by perturbation theory with r²SCAN.", "The optical frequencies at Γ are without the shift of the longitudinal modes.", "On a superlattice under 10 Å across the displacements may be off by 5% or more, since it has few of the long waves on which they rest.", "The sums over the modes are given whether or not the crystal survives to each temperature, and leave out anharmonicity and thermal expansion.", "An instability between the calculated wavevectors could be missed, as could a weak one to a uniform strain.", "The Debye temperature is that of a Debye spectrum with the same mean frequency, and can lie far from the usual one, which rests on the sound waves.", "The dispersion's lines are in the reciprocal axes of the conventional cell, and run from Γ up to the wave that doubles the primitive cell. A point with * is interpolated, which is least sure for the lowest branches, and can make a real mode imaginary. At ζ = 0 the longitudinal modes have their shift for that direction. On a superlattice under 10 Å across, a low mode with * can be off by half or more, as one was in our test of HfVGe.", "The values leave out spin–orbit coupling.", "The remaining notes are on the crystal's structure and ground state.", "The gap in r²SCAN+rVV10 is typically 20 to 30% too narrow, by our tests.", "With spin–orbit coupling a gap in r²SCAN+rVV10 is usually too narrow, so it needn't be nearer the real one than the gap without."], "structure": {"cell": {"a": 4.319, "c": 10.655}, "sites": [["Ca", "1a", 0, 0, 0], ["Ca", "2d", "1/3", "2/3", 0.3549], ["Te", "2d", "1/3", "2/3", 0.8229], ["S", "1b", 0, 0, 0.5]], "relaxed_in": "r²SCAN+rVV10", "starting_structure": "a calculated one from the Open Quantum Materials Database"}, "values": {"has_imaginary_modes": false, "highest_frequency_cm-1": 287, "optical_frequencies_at_gamma_cm-1": [78, 78, 107, 109, 109, 150, 156, 156, 168, 168, 189, 189, 192, 244, 261], "highest_longitudinal_frequency_at_gamma_cm-1": 287, "frequencies_at_zone_boundary_cm-1": {"A": [43, 43, 53, 53, 61, 75, 120, 120, 150, 150, 162, 171, 171, 189, 189, 242, 245, 286], "L": [65, 78, 86, 91, 92, 106, 145, 147, 151, 162, 174, 181, 182, 185, 194, 199, 222, 243], "M": [66, 67, 85, 90, 101, 105, 142, 152, 158, 160, 171, 171, 186, 187, 194, 204, 228, 231]}, "dispersion_cm-1": {"(ζ, 0, 0)": {"ζ = 0": [0, 0, 0, 78, 78, 107, 109, 110, 151, 156, 156, 168, 171, 189, 192, 244, 261, 263], "ζ = 1/8*": [32, 35, 49, 77, 78, 95, 115, 131, 148, 151, 161, 172, 182, 189, 191, 234, 249, 263], "ζ = 1/4*": [55, 63, 76, 78, 86, 95, 129, 145, 145, 156, 174, 174, 187, 189, 193, 213, 225, 258], "ζ = 3/8*": [64, 70, 82, 86, 95, 105, 140, 146, 148, 168, 173, 177, 187, 189, 194, 198, 216, 247], "ζ = 1/2": [66, 67, 85, 90, 101, 105, 142, 152, 158, 160, 171, 171, 186, 187, 194, 204, 228, 231]}, "(ζ, ζ, 0)": {"ζ = 0": [0, 0, 0, 78, 78, 107, 109, 110, 151, 156, 156, 168, 171, 189, 192, 244, 261, 263], "ζ = 1/6*": [60, 71, 75, 84, 88, 99, 133, 139, 154, 161, 168, 177, 189, 193, 195, 207, 217, 252], "ζ = 1/4*": [73, 78, 80, 93, 94, 106, 141, 145, 163, 171, 172, 182, 188, 194, 195, 203, 203, 230], "ζ = 1/3*": [76, 85, 85, 89, 89, 108, 143, 155, 155, 177, 187, 187, 194, 194, 196, 199, 203, 203], "ζ = 1/2": [66, 67, 85, 90, 101, 105, 142, 152, 158, 160, 171, 171, 186, 187, 194, 204, 228, 231]}, "(0, 0, ζ)": {"ζ = 0": [0, 0, 0, 78, 78, 107, 109, 109, 155, 156, 156, 168, 168, 189, 189, 244, 244, 287], "ζ = 1/8*": [12, 12, 18, 75, 75, 104, 111, 111, 155, 155, 156, 168, 168, 189, 189, 243, 245, 286], "ζ = 1/4*": [24, 24, 35, 68, 68, 96, 115, 115, 153, 153, 159, 169, 169, 189, 189, 243, 245, 286], "ζ = 3/8*": [36, 36, 51, 60, 60, 84, 119, 119, 151, 151, 161, 170, 170, 189, 189, 242, 245, 286], "ζ = 1/2": [43, 43, 53, 53, 61, 75, 120, 120, 150, 150, 162, 171, 171, 189, 189, 242, 245, 286]}}, "density_of_states": {"bin_width_cm-1": 20, "percent_of_modes": [0, 1, 3, 12, 14, 5, 3, 14, 14, 19, 7, 4, 4, 1, 0]}, "mean_frequency_cm-1": 148, "mean_frequency_by_element_cm-1": {"Ca": 169, "Te": 98, "S": 186}, "debye_temperature_of_the_mean_frequency_K": 285, "widest_gap_cm-1": 0, "zero_point_energy_meV_per_atom": 27.6, "vibrational_free_energy_meV_per_atom": {"50 K": 27, "100 K": 23, "200 K": 2, "298 K": -31, "600 K": -173, "1000 K": -421}, "vibrational_entropy_J_per_K_mol_atoms": {"50 K": 4.0, "100 K": 12.8, "200 K": 26.8, "298 K": 36.0, "600 K": 53.0, "1000 K": 65.7}, "isochoric_heat_capacity_J_per_K_mol_atoms": {"50 K": 8.2, "100 K": 17.1, "200 K": 22.5, "298 K": 23.8, "600 K": 24.6, "1000 K": 24.8}, "isochoric_specific_heat_at_298_K_J_per_g_K": 0.35, "mean_on_site_force_constant_N_per_m": {"Ca": 72, "Te": 85, "S": 68}, "rms_displacement_along_one_axis_at_298_K_Å": {"Ca": 0.102, "Te": 0.095, "S": 0.096}, "rms_displacement_along_one_axis_at_0_K_Å": {"Ca": 0.053, "Te": 0.039, "S": 0.055}, "rms_displacement_by_axis_at_298_K_Å": {"Ca": {"c": 0.102, "perpendicular to c": 0.102}, "Te": {"c": 0.094, "perpendicular to c": 0.095}, "S": {"c": 0.096, "perpendicular to c": 0.096}}}, "ground_state": {"method": "r²SCAN+rVV10", "program": "dft", "energy_above_hull_meV_per_atom": 46, "magnetic_order": "none"}, "notes_on_the_results": {"notes": ["The zone's boundary is listed only where a wave doubles the cell. The softest mode there has 78% of its kinetic energy on Te and 22% on Ca, and moves the atoms mostly perpendicular to c.", "The spectrum has no gap wider than 6 cm⁻¹."]}, "run_times": {"this_property": ["r²SCAN+rVV10 single point (6 atoms, 256 k-points): 13 s on 4 vCPUs (AMD EPYC).", "r²SCAN+rVV10 single point, 25 runs: from 8 s (6 atoms, 256 k-points) to 18 s (12 atoms, 128 k-points) on 16 vCPUs (AMD EPYC), summing to 5.6 min.", "r²SCAN DFPT permittivity and Born charges with their ground state (6 atoms, 144 k-points, further k-points of its own for the field's response): 17 s on 16 vCPUs (AMD EPYC).", "phonopy, phonon spectrum and thermal properties from given force constants (6 atoms): 2 s on 4 vCPUs (Intel Xeon).", "phonopy, phonon density of states from given force constants (6 atoms): 1 s on 4 vCPUs (Intel Xeon).", "phonopy, phonon dispersion from given force constants (6 atoms): 1 s on 4 vCPUs (Intel Xeon).", "Together these used 95 vCPU-minutes."]}}